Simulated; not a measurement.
{"material": "amorphous SiO₂/largely crystalline HfO₂ with an oxide layer of 50% La and 50% Li", "family": "dipole layers between amorphous silica and largely crystalline hafnia", "design": {"dopant": "La", "codopant": "Li", "share": 50}, "added_cations_1e14_per_cm2": {"La": 3.63, "Li": 3.63}, "method": "Learned potentials made this structure. NEP89 quenched the two films, and PET-MAD relaxed them, and then, with every mass set to 25 u, melted the middle of the stack at 5000 K, held it at 3200 K for 4.5 ps, cooled it to 1400 K in 9 ps and then to 100 K, and relaxed it. r²SCAN at 500 eV (PAW, Γ point, dipole correction) then relaxed it for up to 12 steps, towards 0.12 eV/Å. Atoms tagged 0 stayed where the potentials put them, and those tagged 2 moved as one body. The undoped stacks' and crystalline oxides' values were calculated beforehand in the DFT code, with the same PAW files. A threshold shift is the vacuum step of a blank, which is the same stack with a layer of HfO₂, less this stack's.", "check_against_measurements": "This method missed its check: for six elements, differences between mean shifts were 0.32 V off, where 0.25 was allowed and predicting no change gives 0.44. That supports a large change's direction, and not its size. The other quantities are unchecked. No measured shift was compared for Li.", "limits": "There is no silicon channel, gate metal or fixed charge, and the layer was put at the interface by hand. The potentials have no explicit long-range electrostatics. PET-MAD's energies favour large dipoles more than r²SCAN's do, so it probably exaggerates differences between layers. The slab's free faces can set its gap. The melt's height is fixed by an assumed volume for each oxide, which the added thickness mostly repeats.", "note": "This is one small glass. Its step scatters from glass to glass by 0.6 to 1.2 V, depending on the layer, so only the mean of many is a prediction. A state's shares are as the DFT code divides it among the atoms, and another division would give other shares.", "zero_of_the_shifts": "The blank only adds HfO₂ to HfO₂, which should shift nothing, yet its vacuum step lies 0.26 ± 0.05 V from that of the stack with no layer, for an unknown cause. So the zero of these shifts is unsure by about that much, and those from the blank were mostly more negative than the measured ones.", "threshold_shift_of_all_cells_V": {"mean": -0.989, "standard_error": 0.079, "cells": 128, "mean_from_the_stack_with_no_layer": -0.724}, "r2SCAN": {"vacuum_step_hafnia_less_silica_eV": -0.502, "slab_gap_eV": 4.006, "highest_filled_state_shares": {"O": 0.96, "Si": 0.0, "Hf": 0.04, "La": 0.0, "Li": 0.0}, "lowest_empty_state_shares": {"O": 0.48, "Si": 0.0, "Hf": 0.49, "La": 0.02, "Li": 0.0}, "threshold_shift_V": -0.524, "largest_force_left_eV_per_angstrom": 0.094, "dopants": {"La": {"effective_coordination_number": 4.84, "oxygen_bond_angstrom": 2.404, "share_of_its_oxygens_on_Si": 0.56, "share_of_its_oxygens_on_Hf": 0.5}, "Li": {"effective_coordination_number": 3.63, "oxygen_bond_angstrom": 2.029, "share_of_its_oxygens_on_Si": 0.38, "share_of_its_oxygens_on_Hf": 0.75}}, "Si_O_Si_bridges": 43, "oxygens_on_one_Si": 10, "O_O_bonds": 0}, "structure_from_the_learned_potentials": {"cell_angstrom": [10.5, 10.5, 28.0], "elements": "O Si O Si O O O O O O Si O Si O O O O Si O Si O O O Si O O Si O O O O Si Si Si O O Si O Si O O O O O O O Si Si Si O Si O Si Si O Si O O O O Si O Si Si O O O O O O Si O O Hf O O O O O O O Hf O O Hf O O Hf Hf Hf Hf O O O O O Hf O O O O O Hf O Hf Hf Hf O Hf O Hf Hf O O O Hf O Hf Hf O O O O Hf O O O O O O Hf O O Hf O O Hf O O Hf Hf O O O La Li Li O O La Li La La O Li O O O O O", "tags": "1000110001011011010110111001100111110001110011100010011110000100000001001121121222111222111222112121122121211221121121122122122221122211211222111111111111111111", "positions_angstrom": [[4.663, 3.976, 9.982], [8.499, 0.38, 6.268], [6.005, 5.307, 7.861], [9.253, 5.872, 6.803], [3.375, 8.535, 14.861], [7.733, 2.45, 11.595], [2.183, 1.842, 8.049], [8.112, 10.235, 7.712], [0.698, 2.908, 6.129], [6.606, 9.102, 9.411], [9.8, 2.844, 6.976], [0.856, 3.43, 10.076], [0.953, 2.026, 9.185], [5.594, 0.103, 7.242], [6.387, 4.826, 11.754], [8.763, 0.247, 10.677], [1.512, 9.627, 7.718], [6.705, 7.949, 10.547], [10.091, 1.973, 8.312], [9.531, 7.24, 9.555], [7.2, 3.836, 9.456], [7.318, 10.379, 5.256], [6.668, 1.148, 9.442], [7.59, 3.951, 10.998], [6.296, 0.352, 11.906], [7.854, 5.862, 5.971], [1.434, 7.113, 5.954], [0.147, 9.396, 11.935], [2.862, 8.044, 9.661], [1.994, 0.681, 5.689], [9.397, 4.352, 7.342], [10.083, 9.641, 13.515], [10.192, 10.05, 10.524], [3.807, 2.807, 14.185], [4.526, 3.266, 15.607], [6.662, 8.18, 12.129], [5.011, 2.874, 6.054], [5.503, 6.865, 5.753], [4.252, 7.87, 5.761], [8.136, 7.138, 10.398], [3.538, 8.348, 12.122], [0.83, 0.706, 10.161], [9.069, 6.907, 8.067], [4.816, 9.271, 5.045], [10.132, 8.749, 9.558], [5.309, 7.175, 10.187], [0.221, 4.761, 10.918], [2.5, 8.381, 8.11], [2.096, 2.129, 6.445], [8.59, 2.023, 6.246], [3.842, 7.422, 10.84], [5.71, 4.23, 5.472], [5.738, 3.947, 8.737], [4.73, 4.577, 11.528], [3.7, 5.878, 11.528], [7.329, 0.989, 10.933], [0.874, 4.861, 12.362], [1.685, 7.072, 7.574], [0.053, 6.23, 5.836], [9.991, 10.393, 5.962], [1.025, 9.971, 6.188], [4.248, 3.752, 12.838], [6.66, 10.376, 8.424], [6.28, 5.552, 6.26], [3.852, 8.416, 7.228], [5.303, 1.534, 5.172], [3.381, 3.003, 6.019], [5.571, 2.79, 7.598], [1.128, 8.597, 5.359], [3.231, 8.973, 17.345], [5.718, 0.02, 5.619], [2.946, 6.941, 5.268], [8.176, 4.876, 19.336], [6.281, 10.173, 18.329], [6.502, 9.206, 21.135], [6.63, 4.461, 17.166], [1.14, 7.614, 18.843], [6.5, 3.96, 21.136], [1.194, 6.847, 15.832], [8.253, 3.634, 22.947], [8.252, 8.885, 22.948], [4.75, 5.074, 21.43], [9.164, 7.532, 18.191], [1.439, 10.013, 19.354], [10.102, 3.477, 18.974], [10.001, 9.208, 21.132], [1.259, 1.191, 22.895], [8.251, 10.322, 21.422], [1.907, 9.628, 15.962], [2.985, 8.296, 19.171], [1.388, 5.97, 17.681], [10.004, 1.233, 20.94], [4.753, 1.191, 22.894], [2.999, 3.961, 21.137], [4.21, 1.271, 14.003], [0.115, 9.478, 16.834], [4.753, 10.321, 21.422], [6.146, 7.736, 17.897], [1.25, 3.631, 22.955], [8.25, 10.075, 19.132], [6.174, 7.929, 14.803], [6.502, 6.484, 20.945], [3.001, 7.737, 22.526], [1.057, 4.858, 19.373], [3.001, 2.484, 22.522], [4.829, 8.002, 16.297], [10.002, 2.487, 22.523], [2.455, 0.981, 16.342], [8.565, 4.036, 16.193], [1.247, 8.884, 22.949], [1.251, 5.072, 21.429], [10.122, 9.183, 18.72], [4.37, 6.079, 15.568], [3.004, 1.238, 20.934], [8.45, 2.757, 17.952], [4.422, 4.742, 17.071], [4.747, 3.632, 22.95], [7.627, 6.424, 18.018], [1.414, 2.667, 16.336], [10.005, 3.956, 21.136], [8.244, 1.194, 22.892], [2.454, 4.291, 16.979], [1.258, 6.444, 22.898], [1.25, 10.324, 21.421], [3.42, 6.514, 18.028], [3.006, 6.487, 20.942], [3.0, 9.212, 21.14], [10.001, 6.483, 20.945], [8.253, 6.443, 22.9], [8.334, 4.169, 14.223], [6.63, 3.265, 18.919], [6.5, 1.234, 20.936], [4.753, 8.881, 22.948], [6.502, 7.735, 22.527], [10.087, 2.658, 15.546], [0.903, 2.224, 18.272], [10.002, 7.74, 22.524], [4.955, 4.387, 19.066], [4.645, 9.76, 19.371], [6.5, 2.486, 22.52], [8.253, 5.073, 21.427], [4.752, 6.441, 22.904], [5.862, 1.612, 18.166], [2.196, 3.115, 14.402], [2.542, 6.394, 14.078], [2.32, 1.196, 19.05], [4.666, 1.241, 16.201], [9.095, 4.487, 11.252], [9.315, 0.538, 13.533], [7.693, 6.679, 13.768], [2.032, 9.463, 12.46], [5.27, 9.711, 13.474], [9.909, 2.734, 13.292], [5.622, 9.978, 16.469], [9.86, 7.736, 15.955], [0.138, 6.149, 10.062], [8.284, 6.112, 16.131], [1.101, 9.774, 14.122], [10.238, 4.624, 17.246], [9.368, 8.299, 14.067]]}, "structure_after_r2SCAN": {"cell_angstrom": [10.5, 10.5, 28.0], "elements": "O Si O Si O O O O O O Si O Si O O O O Si O Si O O O Si O O Si O O O O Si Si Si O O Si O Si O O O O O O O Si Si Si O Si O Si Si O Si O O O O Si O Si Si O O O O O O Si O O Hf O O O O O O O Hf O O Hf O O Hf Hf Hf Hf O O O O O Hf O O O O O Hf O Hf Hf Hf O Hf O Hf Hf O O O Hf O Hf Hf O O O O Hf O O O O O O Hf O O Hf O O Hf O O Hf Hf O O O La Li Li O O La Li La La O Li O O O O O", "tags": "1000110001011011010110111001100111110001110011100010011110000100000001001121121222111222111222112121122121211221121121122122122221122211211222111111111111111111", "positions_angstrom": [[4.641, 3.934, 9.941], [8.499, 0.38, 6.268], [6.005, 5.307, 7.861], [9.253, 5.872, 6.803], [3.459, 8.48, 14.798], [7.853, 2.424, 11.537], [2.183, 1.842, 8.049], [8.112, 10.235, 7.712], [0.698, 2.908, 6.129], [6.584, 9.087, 9.387], [9.8, 2.844, 6.976], [0.852, 3.443, 10.06], [0.957, 2.036, 9.179], [5.594, 0.103, 7.242], [6.375, 4.738, 11.745], [8.797, 0.186, 10.618], [1.512, 9.627, 7.718], [6.718, 7.938, 10.522], [10.091, 1.973, 8.312], [9.562, 7.266, 9.535], [7.198, 3.823, 9.447], [7.318, 10.379, 5.256], [6.668, 1.123, 9.468], [7.617, 3.923, 10.983], [6.42, 0.337, 11.974], [7.854, 5.862, 5.971], [1.434, 7.113, 5.954], [0.24, 9.315, 11.833], [2.892, 8.034, 9.648], [1.994, 0.681, 5.689], [9.397, 4.352, 7.342], [10.192, 9.563, 13.414], [10.241, 10.028, 10.474], [3.729, 2.659, 14.033], [4.525, 3.108, 15.416], [6.649, 8.132, 12.101], [5.011, 2.874, 6.054], [5.503, 6.865, 5.753], [4.252, 7.87, 5.761], [8.18, 7.183, 10.392], [3.601, 8.293, 12.092], [0.855, 0.721, 10.156], [9.069, 6.907, 8.067], [4.816, 9.271, 5.045], [10.178, 8.761, 9.465], [5.348, 7.122, 10.138], [0.224, 4.792, 10.881], [2.5, 8.381, 8.11], [2.096, 2.129, 6.445], [8.59, 2.023, 6.246], [3.89, 7.384, 10.804], [5.71, 4.23, 5.472], [5.738, 3.947, 8.737], [4.721, 4.509, 11.485], [3.728, 5.834, 11.472], [7.394, 0.955, 10.934], [0.896, 4.902, 12.314], [1.685, 7.072, 7.574], [0.053, 6.23, 5.836], [9.991, 10.393, 5.962], [1.025, 9.971, 6.188], [4.178, 3.629, 12.715], [6.66, 10.376, 8.424], [6.28, 5.552, 6.26], [3.852, 8.416, 7.228], [5.303, 1.534, 5.172], [3.381, 3.003, 6.019], [5.571, 2.79, 7.598], [1.128, 8.597, 5.359], [3.297, 8.964, 17.249], [5.718, 0.02, 5.619], [2.946, 6.941, 5.268], [8.263, 4.837, 19.176], [6.362, 10.063, 18.129], [6.597, 9.182, 20.976], [6.703, 4.377, 16.995], [1.248, 7.54, 18.69], [6.595, 3.936, 20.977], [1.246, 6.808, 15.723], [8.348, 3.61, 22.788], [8.347, 8.861, 22.789], [4.845, 5.05, 21.271], [9.229, 7.459, 18.087], [1.534, 9.95, 19.204], [10.181, 3.438, 18.859], [10.096, 9.184, 20.973], [1.354, 1.167, 22.736], [8.346, 10.298, 21.263], [1.983, 9.595, 15.871], [3.054, 8.271, 19.051], [1.502, 5.896, 17.527], [10.099, 1.209, 20.782], [4.848, 1.167, 22.735], [3.093, 3.937, 20.978], [4.054, 1.116, 13.789], [0.183, 9.414, 16.714], [4.848, 10.297, 21.264], [6.261, 7.764, 17.78], [1.344, 3.607, 22.796], [8.34, 10.014, 18.973], [6.226, 7.765, 14.784], [6.596, 6.46, 20.786], [3.096, 7.713, 22.368], [1.151, 4.818, 19.222], [3.096, 2.46, 22.363], [4.81, 7.843, 16.24], [10.097, 2.463, 22.364], [2.491, 0.957, 16.271], [8.646, 3.976, 16.071], [1.342, 8.86, 22.79], [1.346, 5.048, 21.27], [10.2, 9.103, 18.595], [4.398, 5.953, 15.378], [3.099, 1.214, 20.776], [8.535, 2.708, 17.85], [4.511, 4.608, 16.858], [4.842, 3.608, 22.792], [7.684, 6.382, 17.895], [1.417, 2.624, 16.265], [10.099, 3.932, 20.977], [8.339, 1.17, 22.733], [2.546, 4.21, 16.857], [1.352, 6.42, 22.74], [1.345, 10.3, 21.262], [3.592, 6.508, 17.785], [3.101, 6.463, 20.783], [3.095, 9.188, 20.981], [10.096, 6.459, 20.786], [8.348, 6.419, 22.741], [8.442, 4.132, 14.11], [6.695, 3.174, 18.776], [6.594, 1.21, 20.777], [4.848, 8.857, 22.789], [6.597, 7.711, 22.368], [10.101, 2.536, 15.456], [0.971, 2.164, 18.193], [10.097, 7.716, 22.365], [5.029, 4.304, 18.882], [4.744, 9.738, 19.218], [6.594, 2.462, 22.361], [8.348, 5.049, 21.268], [4.846, 6.417, 22.745], [5.963, 1.538, 17.969], [2.126, 2.989, 14.273], [2.552, 6.424, 13.906], [2.434, 1.111, 18.857], [4.694, 1.178, 16.162], [9.098, 4.536, 11.199], [9.484, 0.491, 13.408], [7.753, 6.606, 13.709], [2.174, 9.529, 12.373], [5.376, 9.651, 13.54], [10.06, 2.691, 13.216], [5.632, 9.9, 16.283], [9.935, 7.692, 15.851], [0.172, 6.178, 10.03], [8.401, 6.043, 16.041], [1.212, 9.634, 14.015], [10.395, 4.508, 17.07], [9.429, 8.251, 13.956]]}, "run_times": ["melt and quench of 2 cells with the learned potential PET-MAD, 64 runs (160 atoms): 3,018 to 5,734 s each on 4 vCPUs (AMD EPYC, Intel Xeon).", "r²SCAN relaxation, 128 runs (160 atoms): 147 to 932 s each on 16 vCPUs (AMD EPYC, Intel Xeon).", "HSE06 single point, 4 runs (160 atoms): 391 to 880 s each on 16 vCPUs (AMD EPYC, Intel Xeon)."]}